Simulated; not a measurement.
{"formula": "CdP2", "space_group": "I4_122", "property": "spin–orbit splittings at the band edges", "method": {"name": "r²SCAN with spin–orbit coupling", "program": "dft", "known_error": "In our tests on 11 semiconductors with no atom heavier than tellurium, r²SCAN's split-off energies were typically 5% under the measured ones (in Carrier and Wei, arXiv:cond-mat/0403409), while its gaps are usually too narrow, and its spin splittings have had only one test against measurement (Sakano et al., arXiv:1205.3005)."}, "notes": ["The bands, and so the gap, were made self-consistent with spin–orbit coupling, with no atom moved.", "Coordinates of k are in the reciprocal axes of the conventional cell."], "values": {"r²SCAN_gap_without_the_coupling_eV": 0.99, "r²SCAN_gap_with_the_coupling_eV": 0.98, "valence_top_at": "near k = (0, 0, 0.29)", "conduction_bottom_at": "Γ", "valence_spin_splitting_meV": 11, "conduction_spin_splitting_meV": 0, "conduction_spin_splitting_coefficient_α_eV_Å": "under 0.05"}, "measured": ["Measured on CdP2 (phase not stated): band gap 1.93 eV (approximate).", "Measured on CdP2 (P43212): band gap 2.02 eV (single crystal, 293 K)."], "structure": {"cell": {"a": 7.75, "c": 4.481}, "sites": [["Cd", "4a", 0, 0, 0], ["P", "8f", 0.4234, 0.25, 0.125]], "relaxed_in": "r²SCAN", "starting_structure": "a calculated one from the Alexandria database"}, "ground_state": {"method": "r²SCAN", "program": "dft", "energy_above_hull_meV_per_atom": 20, "magnetic_order": "none"}, "notes_on_the_results": {"notes": ["Without the coupling, neither edge is a threefold level that lies clear of the other bands, so no split-off energy is given.", "Spins at the valence edge: the band's two branches lie 11 meV apart, with their spins along [0 0 1]. The edge is a valley away from the k-points at which time reversal makes them meet, so it has no linear coefficient. Of such points the band comes nearest to the edge at the zone-boundary point k = (1, 0, 0), 77 meV lower, near which its branches part by 2αk, with α of 0.35 eV Å along [0 0 1] and 0.08 across it.", "Spins at the conduction edge: the band's two branches lie within 1 meV of each other. Near Γ they have no splitting that is linear in k, or one with a coefficient under 0.05 eV Å.", "The remaining notes are on the crystal's structure and ground state.", "The crystal lies 20 meV per atom above another structure of this formula, one from the Materials Project in space group P4_12_12.", "At its size, the gap in r²SCAN is typically 20 to 40% too narrow, by our tests, and can be under half the real one."]}, "run_times": {"this_property": ["r²SCAN+SOC single point with band energies (6 atoms, 81 k-points, with a search for the band edges over many further k-points): 10 s on 16 vCPUs (AMD EPYC)."]}}